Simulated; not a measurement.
{"formula": "SrMgSn3", "space_group": "I-4m2", "property": "electric field gradients and quadrupole couplings", "method": {"name": "r²SCAN", "program": "dft", "known_error": "In our tests on 74 crystals, 83 quadrupole couplings of various elements lay typically 10% from the measured ones, and within 25% four times in five, though small ones can be far off."}, "notes": ["The gradients are for atoms at rest. Vzz is the tensor's principal value of largest size. A coupling is the size of eQVzz/h, for the isotope's tabulated quadrupole moment Q (Stone, IAEA, INDC(NDS)-0833, 2021). A site's number counts its element's sites in the structure's order.", "Spin–orbit coupling is left out, which can move the gradients at and beside Sn. In our tests it moved some heavy elements' by next to nothing, and Bi's in Bi₂Se₃ by over half.", "The remaining notes are on the crystal's structure and ground state.", "r²SCAN puts grey tin, the reference for Sn, about 0.1 eV per atom too far below white tin, the metal (against the real difference in Mehl et al., arXiv:2010.07168). So a metal's formation energy can be about 0.1 eV too high for each Sn atom, as our fit to measured intermetallics also finds, with a wide scatter. That changes its energy above the hull only where elemental Sn is a competing phase."], "caution": "Some of these results are doubtful; see the notes after them.", "structure": {"cell": {"a": 4.622, "c": 13.95}, "sites": [["Sr", "2a", 0, 0, 0], ["Mg", "2c", 0, 0.5, 0.25], ["Sn", "2d", 0, 0.5, 0.75], ["Sn", "4e", 0, 0, 0.391]], "relaxed_in": "r²SCAN", "starting_structure": "a calculated one from the Alexandria database"}, "values": {"sites": {"Sr": {"Vzz_1e21_V_per_m2": 3.15, "asymmetry": 0.0, "isotope": "87Sr", "quadrupole_coupling_size_MHz": 23.3, "highest_NQR_line_MHz": 3.88}, "Mg": {"Vzz_1e21_V_per_m2": -0.41, "asymmetry": 0.0, "Vzz_axis": "along c", "isotope": "25Mg", "quadrupole_coupling_size_MHz": 1.97, "highest_NQR_line_MHz": 0.592}, "Sn1": {"Vzz_1e21_V_per_m2": 6.81, "asymmetry": 0.0}, "Sn2": {"Vzz_1e21_V_per_m2": -19.4, "asymmetry": 0.51}}}, "ground_state": {"method": "r²SCAN", "program": "dft", "energy_above_hull_meV_per_atom": 104, "magnetic_order": "none"}, "notes_on_the_results": {"notes": ["At Sr, Sn1 and Sn2, a coarser mesh of k-points may change the gradient by up to a quarter, or by 0.04 × 10²¹ V/m² where it is small."]}, "run_times": {"this_property": ["r²SCAN single point with electric field gradients, 2 runs (5 atoms): 29 s (1,200 k-points) and 49 s (2,700 k-points) on 4 vCPUs (Intel Xeon)."]}}